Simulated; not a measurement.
{"formula": "SrMoO4", "space_group": "I4_1/a", "property": "sound speeds, the Debye temperature, and rough estimates of the thermal conductivity", "method": {"name": "Christoffel's equation for sound, starting from the crystal as relaxed in optB88-vdW", "program": "VASP 6.6.1", "run_in": "optB88-vdW", "by_quantity": ["Debye temperature, longitudinal speed of sound, transverse speed of sound: optB88-vdW, from the elastic constants"], "in_general": "The elastic constants, from strained cells in the ground state's own method, give the speeds and the Debye temperature. Cahill's model gives the conductivity of a glass, and Slack's formula a rough one for the crystal, with no scattering calculated and the anharmonicity guessed from Poisson's ratio. In our test on 51 measured crystals, with r²SCAN's elastic constants, Slack's was typically off by a factor of 2.6, either way. The ground state's own program gives the stresses. Our own scripts fit the elastic constants to them, and apply the published formulas."}, "structure": {"origin_choice": 2, "cell": {"a": 5.42, "c": 12.04}, "sites": [["Sr", "4a", 0, 0.25, 0.125], ["Mo", "4b", 0, 0.25, 0.625], ["O", "16f", 0.1383, 0.0119, 0.7067]], "relaxed_in": "optB88-vdW", "starting_structure": "a measured one from the Crystallography Open Database"}, "values": {"longitudinal_sound_speed_of_a_polycrystal_in_km/s": 5.07, "shear_sound_speed_of_a_polycrystal_in_km/s": 2.75, "Debye_mean_of_the_sound_speeds_in_km/s": 3.05, "highest_sound_speed_in_any_direction_in_km/s": 5.57, "lowest_sound_speed_in_any_direction_in_km/s": 2.23, "acoustic_impedance_of_a_polycrystal_in_MRayl": 23.6, "Debye_temperature_from_the_elastic_constants_in_K": 370, "least_lattice_thermal_conductivity_at_300_K_by_Cahill's_model_in_W/(m_K)": 0.88, "lattice_thermal_conductivity_at_300_K_by_Slack's_formula_in_W/(m_K)": 3.4}, "notes_on_the_results": {"notes": ["Sound, from the elastic constants by VASP's optB88-vdW: in a polycrystal 5.07 km/s lengthwise and 2.75 in shear, from a bulk modulus of 72.5 GPa, a shear modulus of 35.1 GPa and a density of 4.65 g/cm³. Its acoustic impedance is 23.6 MRayl.", "The three waves' speeds in km/s are 5.16, 3.05 and 2.76 along a; 4.79, 2.76 and 2.76 along c. Over all directions they range from 2.23 to 5.57.", "Debye temperature: 370 K, from a mean speed of 3.05 km/s, which is over the single crystal's directions and weights the slowest waves most.", "Cahill's model gives 0.88 W/(m K) at 300 K for the conductivity that its lattice would have as a glass, which is roughly the least that it could have.", "Slack's formula gives 3.4 W/(m K) at 300 K, for 12 atoms in the primitive cell and a Grüneisen parameter of 1.72, which is only guessed from Poisson's ratio, 0.29. No scattering of phonons was calculated."]}, "run_times": {"this_calculation": ["The learned potential PET-OMat, finite-difference Hessian to precondition DFT's relaxation, 5 runs (12 atoms): 9 to 11 s each on 4 vCPUs (AMD EPYC), summing to 49 s.", "VASP, optB88-vdW relaxation in a fixed cell for the elastic constants, 5 runs (12 atoms, 128 k-points): from 67 s (1 step) to 8.7 min (4 steps) on 16 vCPUs, summing to 26 min.", "Together these used 7.0 vCPU-hours."]}}